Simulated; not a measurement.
{"formula": "Sn", "space_group": "Fd-3m", "property": "shifts of the vibrations at Γ with pressure", "method": {"name": "harmonic modes at Γ, from force constants by perturbation theory in r²SCAN, in cells with 2% less and more volume, with the shape and atoms relaxed", "program": "The DFT code, with our own scripts for the modes and their slopes", "known_error": "In our only test on a metal, Sb, the slope was nearly twice the measured one, while in 14 insulators without moments, half of 62 measured slopes, all under 10 cm⁻¹ per GPa, were met within 0.4."}, "notes": ["A Grüneisen parameter is −d ln ν/d ln V, and a slope is that times the frequency over the bulk modulus, both at zero pressure and 0 K.", "In our tests, two codes' Grüneisen parameters differed by up to 0.15 for lines above 170 cm⁻¹, and mostly by up to 0.4 for those from 90 to 150, and none under 90 was compared.", "The k-points can move a metal's low modes far: in our tests a denser mesh raised one by half in one metal, and made a large imaginary one real in another.", "The values leave out spin–orbit coupling."], "caution": "The crystal's structure or ground state is in some doubt; see the notes after the results.", "values": {"highest_mode_slope_cm-1_per_GPa": 6.4, "highest_mode_gruneisen_parameter": 1.45, "least_gruneisen_parameter_of_modes_from_50_cm-1": 1.45, "modes": [{"frequency_cm-1": 188, "symmetry": "T2g", "allowed_in": "Raman", "gruneisen_parameter": 1.45, "slope_cm-1_per_GPa": 6.4}], "bulk_modulus_GPa": 43}, "measured": ["The measured highest Raman-active phonon that isn't an LO mode is 198 cm⁻¹, at room temperature, by Raman spectroscopy, on a film (Vail et al., arXiv:1903.06723, 2019).", "A measured frequency includes anharmonicity, which a harmonic one leaves out, and a mode that the measurement doesn't see can lie higher.", "Measured: bulk modulus 43 GPa (diamond cubic (alpha)).", "Measured: bulk modulus 42.5 GPa (semiconducting form).", "Measured: bulk modulus 42.6 GPa (α (diamond cubic))."], "structure": {"origin_choice": 2, "cell": {"a": 6.566}, "sites": [["Sn", "8a", 0.125, 0.125, 0.125]], "relaxed_in": "r²SCAN", "starting_structure": "a measured one from the Crystallography Open Database"}, "ground_state": {"method": "r²SCAN", "program": "dft", "energy_above_hull_meV_per_atom": 0, "magnetic_order": "none"}, "notes_on_the_results": {"notes": ["A separate calculation of its harmonic spectrum, by frozen waves, found no imaginary mode at its own wavevectors.", "The remaining notes are on the crystal's structure and ground state.", "The ground state's bands, in r²SCAN, touch or overlap only slightly, and that functional can close a real gap."]}, "run_times": {"this_property": ["r²SCAN relaxation in a fixed cell, 3 runs (2 atoms, 14×14×14 k-mesh, 1 step): 8 to 10 s each on 4 vCPUs (AMD EPYC), summing to 26 s.", "r²SCAN DFPT Γ-point phonons with their ground state, 3 runs (2 atoms, 14×14×14 k-mesh): 10 to 22 s each on 16 vCPUs, summing to 46 s.", "Together these used 14 vCPU-minutes."]}}